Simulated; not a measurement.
{"formula": "MgSO4", "space_group": "Pnma", "property": "point defect", "of": {"defect": "Li on Mg's site"}, "method": {"name": "HSE06 supercell at one k-point, with the atoms held where r²SCAN left them after a search in PBEsol, and corrected for its size", "program": "VASP 6.6.1, with our DFT code for the band gap and the permittivities, and pydefect 0.10.1 for the correction", "known_error": "Only two deep acceptors' levels were checked, which were 0.06 and 0.13 eV deeper than measured; it binds localised holes less deeply than our study in r²SCAN, by up to 2 eV in the widest gaps."}, "notes": ["Charges from +1 to −1 were calculated, in a supercell of 96 atoms whose images lie 10.9 Å apart. There, at one mean-value k-point, away from Γ, VASP relaxed eight defect structures with PBEsol, and then, with r²SCAN, the best at each charge that the defect held. A relaxation stops, often at its first step in the second functional, once it is predicted to gain under 4 meV more in the first or 8 meV in the second, and that gain is counted. One that runs out of steps may have up to 50 meV left. The size correction (after Kumagai and Oba) uses a static permittivity of 6.6 to 9.5 by axis.", "Only the nearest neighbours are listed, so longer bonds may be left out.", "The remaining notes are on the crystal's structure and ground state.", "The gap in r²SCAN is typically 20 to 30% too narrow, by our tests."], "caution": "Some of these results are doubtful; see the notes after them.", "structure": {"cell": {"a": 8.611, "b": 6.66, "c": 4.756}, "sites": [["Mg", "4a", 0, 0, 0], ["S", "4c", 0.1788, 0.25, 0.476], ["O", "4c", 0.1244, 0.25, 0.7728], ["O", "4c", 0.3529, 0.25, 0.4613], ["O", "8d", 0.1249, 0.0674, 0.3367]], "relaxed_in": "r²SCAN", "starting_structure": "a measured one from the Crystallography Open Database"}, "values": {"host_band_gap_eV": 7.84, "stable_charges": [0, -1], "further_charges_may_be_stable": true, "transition_levels": [{"charges": "0/-1", "above_valence_band_eV": 0.67, "below_conduction_band_eV": 7.17}]}, "ground_state": {"method": "r²SCAN", "program": "our DFT code", "energy_above_hull_meV_per_atom": 5, "magnetic_order": "none"}, "notes_on_the_results": {"notes": ["VASP then ran HSE06 on two of the defect's structures and on the perfect cell, with the atoms held. Those are the states that were stable in r²SCAN or might become so, and the hybrid hasn't tested any other charge. The valence-band top is the perfect cell's highest level, moved by r²SCAN's step from its k-point to the true top, and the gap of 7.8 eV is HSE06's by our DFT code.", "As the Fermi level rises through the gap, the defect's charge goes from 0 to −1. (0/−1) lies 0.67 eV above the valence-band top and 7.17 eV below the conduction-band bottom. No positive state was found to be stable in the gap (but no starting structure put a second hole into the first one's distortion).", "Counting from the valence-band top, the study from r²SCAN's energies, in the same gap, has (0/−1) at 1.85 eV. That study's energy at a charge of 0 isn't plain r²SCAN's, whose self-interaction tends to spread a carrier. The trapped hole's energy is taken from its orbital, as calculated in the same structure without that carrier.", "At a charge of −1, it has 6 O at 1.96 to 2.40 Å, where Mg had 6 O at 1.98 to 2.26 Å. At a charge of 0, with one unpaired electron and 67% of the atoms' spin on one O, it has 6 O at 1.87 to 2.40 Å, where Mg had 6 O at 1.98 to 2.26 Å.", "With self-interaction taken out, the study in r²SCAN traps a hole 1.85 eV from the valence-band top, at a charge of 0. Methods can differ by half an eV or more on such a carrier, even on one structure.", "HSE06 often makes so wide a gap too narrow, by a few tenths of an eV or, in the widest, by over 2 eV, so levels may lie further from one edge or both than is given, and one just inside the true gap may be missed.", "The remaining notes are on the crystal's structure and ground state.", "The crystal lies 5 meV per atom above another structure of this formula, a measured one (COD 2300128) in space group Cmcm."]}, "run_times": {"this_property": ["Our DFT code, r²SCAN single point (24 atoms, 36 k-points): 7 s on 4 vCPUs (Intel Xeon).", "Our DFT code, HSE06 single point with band energies (24 atoms, 24 k-points, bands at 2 k-points): 49 s on 16 vCPUs (Intel Xeon).", "Our DFT code, r²SCAN single point with band energies (24 atoms, 90 k-points, bands at 4 k-points): 18 s on 4 vCPUs (Intel Xeon).", "Our DFT code, r²SCAN DFPT Γ-point phonons, permittivity and Born charges with their ground state (24 atoms, 36 k-points, further k-points of its own for the field's response): 1.9 min on 4 vCPUs (Intel Xeon 6975P-C).", "pydefect, finite-size charge corrections, 19 runs: 2 to 3 s each on 4 vCPUs (AMD EPYC), summing to 43 s.", "Its runs, timed or not, include those on the perfect crystal, and the semilocal search for the defect's structures."]}}